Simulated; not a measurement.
{"material": "amorphous Sb₃₆Te₃₉Se₂₅", "family": "selector and phase-change alloys", "design": {"base": "Sb", "second": "Te", "second_percent": 39, "third": "Se", "third_percent": 25, "fourth": null, "fourth_percent": 0}, "nominal_atomic_percent": {"Sb": 36.0, "Se": 25.0, "Te": 39.0}, "method": "A learned potential (a NEP) cooled 6 melts of about 100 atoms (starting temperature 1200 K) at 0.7 K/ps, under 0.3 GPa, and another, PET-MAD, annealed them. r²SCAN+rVV10 then relaxed each glass's atoms and volume at 0 K. The melts were cooled under a load, which was chosen to bring six trial glasses near their measured densities. So fast a quench leaves more disorder than a real glass has, and the composition may really crystallise or unmix. The cells were relaxed in r²SCAN+rVV10 at one k-point, without spin, first by VASP and then more tightly by our DFT code, which moved a cell's atoms by up to 1.04 Å. The density, the neighbours, the spectrum and HSE06's levels are our DFT code's, of the cells as it left them. The moduli, the formation energy and any dielectric constant are VASP's, of the cells as VASP had left them. A cell counts as relaxed if no force is over 0.15 eV/Å. A learned potential proposes how the ions follow a strain or a field, and directions in which it slides are pinned. That can leave one cell's modulus a fifth too high. The moduli are Voigt's averages, an upper bound. Neighbours are counted within 0.4 Å of the sum of their covalent radii but not across four-membered rings, and their means are over the atoms. The mean bond length averages each kind of bond's median. The formation energy is from the elements' crystals and molecules, whose runs had their own cutoff and k-meshes, with no correction. The electrons' responses are plain r²SCAN's. The spectrum is our DFT code's, of independent electrons on a 2×2×2 mesh, with the empty bands raised by HSE06's shift. Tauc's line is fitted where α is 100,000 to 400,000 per cm. The index is at 1550 nm, from that spectrum alone. The index leaves out the defects' absorption, below the Tauc gap or under 0.25 eV in r²SCAN. From that cut up to the foot of the range of Tauc's fit, or to 0.2 eV above the cut if that is higher, ε₂ is capped by a curve of Tauc's form, (1 − cut/E)², which is scaled to meet the spectrum there, so that ε₂ falls to zero with no step. That shape is a choice. The index's standard error holds the cut and the cap still. A nearly gapless cell's index can be a fifth from the others'. The gap between a cell's HSE06 levels is left out where its gap at Γ in r²SCAN+rVV10 is under 0.25 eV, as such a cell may have a lower state with spin. In plain r²SCAN the mean gap of the cells whose HSE06 gaps are given is 0.63 eV at Γ, but 0.53 eV on the spectrum's mesh, so a gap at Γ can overstate a cell's band gap.", "check_against_measurements": {"summary": "Against measurements on chalcogenide films and glasses, this method's mean error, and its root-mean-square error in a change, were: density 3% low and 4% (32 cases, and 1 with no value); Young's modulus 14% low and 20% (32 cases); index 7% high and 11% (18 cases); dielectric constant κ 4% high and 24% (8 cases, and 2 with no value); Tauc gap 22% low and 29% (27 cases). Over amorphous materials of all sorts, they were 1% high and 2% for 50 bond lengths, and 1% high and 13% for 53 coordination numbers. Between like materials the Tauc gap did no better than predicting no change. There were too few cases to judge dielectric constant κ. No formation energy or thermal conductivity was compared. The check didn't have the cap on the spectrum, or our DFT code's relaxation, spectra and levels, so the errors with those are untested.", "properties": {"density": {"bar": "met", "least_change_taken_as_resolved": "10%"}, "Young's modulus": {"bar": "missed, with an error in a change of 20%, against a bar of 13% and 44% for predicting no change", "least_change_taken_as_resolved": "22%"}, "refractive index": {"bar": "missed, with an error in a change of 11%, against a bar of 3.5% and 22% for predicting no change", "least_change_taken_as_resolved": "13%"}, "mean bond length": {"bar": "missed, with an error in a change of 2.7% among films, against a bar of 2% and 22% for predicting no change", "least_change_taken_as_resolved": "4%"}, "mean coordination number": {"bar": "missed, with an error in a change of 13% (15% among films), against a bar of 10% and 69% for predicting no change", "least_change_taken_as_resolved": "17%"}}, "failed": {"Tauc gap, between like materials": "an error in a change of 29%, against a bar of 9% and 24% for predicting no change"}}, "caution": "Some of these results are doubtful; see the notes after them.", "density_g_per_cm3": {"mean": 5.593, "standard_error": 0.013, "cells": 5}, "youngs_modulus_gpa": null, "refractive_index": {"mean": 4.089, "standard_error": 0.022, "cells": 5}, "tauc_gap_ev": {"mean": 0.894, "standard_error": 0.019, "cells": 5}, "mean_coordination": {"mean": 2.564, "standard_error": 0.037, "cells": 5}, "mean_bond_length_angstrom": {"mean": 2.777, "standard_error": 0.003, "cells": 5}, "formation_energy_ev_per_atom": {"mean": -0.07, "standard_error": 0.003, "cells": 5}, "reuss_lower_bound_on_youngs_modulus_gpa": null, "neighbours": {"Sb": {"Sb": {"number": 0.067, "median_distance_angstrom": 2.949}, "Se": {"number": 1.483, "median_distance_angstrom": 2.648}, "Te": {"number": 1.728, "median_distance_angstrom": 2.885}}, "Se": {"Sb": {"number": 2.136, "median_distance_angstrom": 2.648}, "Te": {"number": 0.048, "median_distance_angstrom": 2.581}}, "Te": {"Sb": {"number": 1.595, "median_distance_angstrom": 2.885}, "Se": {"number": 0.031, "median_distance_angstrom": 2.581}, "Te": {"number": 0.523, "median_distance_angstrom": 2.799}}}, "spectrum": {"note": "Near and below the gap it includes the defect states that so fast a quench leaves. There one cell's transition can dominate, and so coarse a mesh can exaggerate it. Points that those lowest transitions dominate are left out.", "photon_energy_ev": [0.9, 1.4, 1.9, 2.4, 2.9, 3.4, 3.9], "epsilon_2": [3.254, 6.556, 13.537, 18.593, 19.173, 16.768, 13.846]}, "each_cells_hse06_gap_between_levels_at_gamma_ev": [0.912, 0.926, 0.822, null, null], "hse06_shift_of_the_spectrum_ev": 0.278, "each_cells_refractive_index": [4.027, 4.09, 4.085, 4.165, 4.079], "notes_on_the_results": {"why_null": "Values of youngs_modulus_gpa and reuss_lower_bound_on_youngs_modulus_gpa that aren't known to be sound are left out.", "remarks": ["1 of the 6 melts ended with crystallites or stacked layers, and is left out.", "Cell 2 gave no response to a field. The electrons didn't reach self-consistency.", "Cell 3 gave no response to a field. As VASP had left it, its gap in r²SCAN is under 0.25 eV on the spectrum's finer mesh, which is too narrow for a finite field, and its response is left out.", "Cell 4 gave no response to a field. As VASP had left it, its ε∞ was very uneven or far too large, as a level in the gap can make it, and is left out.", "HSE06's highest filled and lowest empty levels at Γ may be a defect's.", "HSE06's shift is how much further apart it puts the six levels on each side of the gap, on average, than r²SCAN does.", "Tauc's line is fitted to the cells' mean r²SCAN spectrum of independent electrons, raised by HSE06's shift, where α is 100,000 to 400,000 cm⁻¹.", "The cells that have a spectrum have a mean density of 5.593 g/cm³.", "The index depends on the place and the shape of its cut. With a linear ramp from 0.2 eV below the cut to 0.2 eV above it, in place of the cap, it would be 4.216."]}, "run_times": ["melt and quench on a learned NEP in LAMMPS, and an anneal on PET-MAD-S 1.6, 6 runs (100 atoms): 1,022 to 1,081 s each on 4 vCPUs (AMD EPYC).", "r²SCAN+rVV10 relaxation in our DFT code, 5 runs (100 atoms): 141 to 773 s each on 8 vCPUs (Intel Xeon).", "r²SCAN optical spectrum and HSE06 levels in our DFT code, 5 runs (100 atoms): 140 to 293 s each on 16 vCPUs (AMD EPYC, Intel Xeon)."]}